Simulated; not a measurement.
{"film": "Ru", "face": "Ru(10-11)", "precursor": "Ru(Me-amd)2(CO)2", "co_reactants": ["H2"], "abbreviations": {"HMe-amd": "N,N'-dimethylacetamidine, C4H10N2", "Me-amd": "N,N'-dimethylacetamidinate, C4H9N2"}, "about": "A calculated cycle of thermal atomic layer deposition (ALD), in growth on one face of the film itself, so it says nothing of nucleation on another material. Its values are calculated, and use a measurement only where they say so. The precursor and the process may never have been tried, and volatility wasn't calculated. * marks an adsorbed species, (g) a gas and (s) a solid. Formulas show which atoms are joined, and no multiple bonds.", "caveat": "In rev-vdW-DF2's tests of this slab with Cl, CO and an adatom, a finer k-mesh than the energies' moved an energy of adsorption by up to 0.02 eV (1.0%), a wider cell (where the site was the same) by 0.008 eV (0.4%), and more held layers by 0.09 eV (4.8%), where the percentages are of those energies' mean size.", "series": ["Thermal ALD on Ru(10-11) with H2, in which the metal's precursor changes", "Thermal ALD on Ru(10-11) from Ru(Me-amd)2(CO)2, in which the co-reactant changes", "Thermal ALD from Ru(Me-amd)2(CO)2 and H2, in which the film or its face changes"], "conditions": "Ru(Me-amd)2(CO)2 at 10 Pa for 2 s, then H2 at 100 Pa for 10 s, each followed by 5 s in vacuum.", "method": {"slab": "The slab was cut from the crystal at rev-vdW-DF2's lattice (a = 2.711, c = 4.276 Å), and is 6.5 Å thick, with its lowest 50% of atoms held. In rev-vdW-DF2 its surface energy is 10% above that of the lowest face that was tried, (0001).", "dft": "Plane-wave PAW DFT in our DFT code. Each adsorbed fragment and each step was calculated alone on a slab about 11 to 14 Å wide. Learned potentials proposed poses and paths, and rev-vdW-DF2 gave the structures and the adsorbates' harmonic vibrations. r²SCAN+rVV10, optB88-vdW and RPBE are single points on those. optB88-vdW is close kin to rev-vdW-DF2, so their agreement shows little. RPBE has no dispersion, and can leave a molecule unbound on those structures, which acts as a false barrier to its landing, so its kinetics means little for bulky precursors.", "network": "The steps were listed by rule: the loss of each ligand, the scissions of small fragments, chosen transfers of H and of ligands, and the ways to volatile products. A step outside that list may be faster. A metal complex or silane that any of our cycles doses is taken only in the pose in which it lands, even where a step makes it on the face. Some have a form that is lower by 0.2 to about 2 eV, so such a step can be far too slow. A larger ligand breaks down only by the one or two routes that a rough search with the learned potential PET-MAD found easiest, and takes H in one order. That choice matters: for one Ru precursor, adding other cycles' carbon fragments cut the growth 7 to 600 times, and the precursor's own deposition thousands of times.", "rates": "Harmonic transition-state theory, on the adsorbates' own modes less a saddle's lowest, with those under 50 cm⁻¹ raised to that, and ideal gases with their full entropy. There's no tunnelling, and equivalent paths count once. Diffusion and a molecule's landing in its adsorbed state are assumed to have no barrier. An atom joins or leaves a solid, with no barrier, as a bare adatom. On a flat face a lone one usually lies well above the solid, so the last ligand may leave more easily at a real step or island. A metal atom can also do so with one of the face's O, as at a kink, and in a further run with one halogen. Either can give etching, which may or may not be real. Where DFT's layers of a compound film's own elements, or of Al or Zn, gather into islands, atoms also pass straight between those and the solids, which can speed etching as well as growth, though a step's values are a lone adatom's. Other atoms first have to leave theirs.", "simulation": "Our own mean-field rate equations, with 15 sites a nm² and nothing fitted to measurements, ran from the clean face for up to 100 cycles. Residues can go on building up for thousands, so even a growth that isn't marked as still changing may later fall, or stop. By-products never return, one with a metal, Si or B but no C or H leaves no faster than its vapour pressure in that functional allows (where it isn't also a reactant, and the calculated solids and 100 Pa of O2 can make it up; RPBE's is often many powers of ten above the others', and can give false etching), and the face keeps its structure. In a cycle, residues stay on top and block the face, and a solid that their chemical potentials favour is only noted. The precursor was also run by itself, on the steps that all its cycles on this face share, and once more with its metal's carbides, nitrides, oxides and phosphides free to grow and one atomic layer of the film within reach. Any carbon of its own can also become graphite, with no barrier, in a third such run, and in no other. In those three its own O, and its N except on a nitride, are crowded as its other fragments are. No other solid has a surface of its own, so the model can miss the growth of an oxide that ends a real window. The cycles ended sooner only where they repeated exactly, or were very slow to integrate. Any others are marked as still changing if their deposit varied by over 5% plus 0.005 atoms a nm² in the last 30, unless they swing. A swing's mean can depend on the time steps. Bare foreign adatoms that are under 1e-20 a site name no solid, unless the face also holds islands of them, or bare carbon chains.", "crowding": "A fragment's binding weakens as in DFT's layers of it, or of one with the same two or more atoms other than H, and steeply beyond the densest, which a small cell can make too sharp for a large ligand. Any other, and NH3, is raised by the layer's spreading pressure times its van der Waals footprint, and if it's volatile by at most its binding. Any attraction in DFT's layers is left out, unless single atoms gather into islands. A gas with a calculated vapour pressure counts as volatile above 1e-4 Pa, a sharp switch that can itself start or stop the growth. Only this cycle's own layers lend their curves, so another cycle on this face may crowd the same fragment differently. A molecule that may lie on top of the layer takes almost no room, so one that evaporates slowly can pile up past a layer. A metal complex's saddle is raised as its reactants are, and any other by the mean of its two sides. There are no hydrogen bonds between unlike species, so NH3 and H2O are hindered too much. In 5678 of our rev-vdW-DF2 calculations of a fragment or a saddle in a layer of another, made after this rule was chosen, the mean rise was 0.52 eV, and 0.80 eV by this rule, whose mean error was 0.50 eV (77% of the rises' mean size). 40% of those layers were of O, CO, Cl or F, and 75% on pure metals. A full layer can jam, since a step's products need their whole size in it, which can give a false lack of growth. Growth can be very sensitive to those sizes: making one residue 7% smaller cut one cycle's a hundredfold, and giving fragments that differ only in H their own sizes, in place of one, moved some onsets by over 200 K, in several functionals alike. The model also assumes that H crowds only H, that bare metal atoms crowd only each other, that a co-reactant's own O, N, halogen, Si, B, Al or Zn species crowd only each other (but for O beside a halide or oxide precursor), and that all the rest crowd each other. In DFT's layers those groups do crowd each other. The assumption stands in for a real layer's defects and for reactions on top of it, so the groups' amounts can add up to more than a real face holds. One further run has a single group. Where a layer was calculated in two cells, and its lone fragment binds more strongly in the wider one than in the narrower, that gain is left out, as is any smaller repulsion."}, "checks_against_measurements": ["This model missed our pass mark against published processes (70% of each outcome right, and temperatures within 50 K, better than guessing their median and 75% in order). So did an earlier version, whose cases guided its changes. It ran at its own doses, on flat faces, and is fitted to no case, but wasn't built blind to any. Growth counted, self-limited or not, at any temperature that the paper tried, unless one foreign solid stayed favoured. The figures are rev-vdW-DF2's. Its new cases are too few for a pass. Of 6 processes that grew the metal, it grew it in 3, but all of those are just old cases with one more dose. In 6 that grew an oxide or a nitride, it grew no metal, but nothing else either. For 7 precursors, its temperatures of decomposition were a mean 219 K from the published ones (42% of the absolute temperature; +162 K with its sign), or 120 K (23%; +40 K) if their carbon can become graphite, against 85 K for guessing their median. Many of the published ones are only upper bounds, and one is disputed. On the old cases, which are no test of the changes, it grew the metal in 19 of the 24 that did (RPBE in 4, and rev-vdW-DF2 in 2 if every adsorbate crowds every other), and wrongly in 3 of the 11 that didn't. It was off by 78 K (16%; +58 K) in 18 lowest reported temperatures of growth, against 47 K for guessing, and by 267 K (50%; +255 K) in 8 of decomposition, or 126 K (24%; +37 K) with graphite, against 86 K. Temperatures outside 50 to 650 °C count as those ends, and without graphite 9 of the 15 precursors didn't decompose below 650 °C. Most of the processes that grew the metal burn the ligands of Ru, Rh or Ir, and none confirms the model's growth from a chloride, or of a silicide or an aluminide.", "The model also missed our pass mark on published processes for Co, Cu, Ni, Pt, W and four nitrides, with no silicide or aluminide among them. They were listed beforehand, but the model was then changed after runs on closely related cycles, and a few weren't calculated. In rev-vdW-DF2 it grew the metal in 13 of 15 that did (7 if every adsorbate crowds every other, and 4 in RPBE), though two of those were only a Cu precursor's own decomposition. The count stayed at 13 until more of nitrogen's steps were added, which made it 14, but that came after these results had been seen, so the gain is no test. It grew the metal in just 2 of 12 more that had been set aside as poorer tests. It grew a conducting nitride in 2 of 10 that did, and only from 450 °C. Of 28 that gave an oxide, another nitride or nothing, it wrongly grew the conductor in 11 (4 with that crowding), and nothing in 14. With O₂ or O₃ as the only co-reactant, all 12 processes of Co, Cu, Ni and W really gave oxides, but it gave the metal in 7. It was off by a mean 122 K (23% of the absolute temperature; +89 K with its sign) in 11 lowest reported temperatures of growth, most of all on the nitrides, against 79 K for guessing their median. In 11 temperatures of decomposition, many only bounds and none on Cu or Ni, it was off by 264 K (51%; +264 K), or 135 K (26%; +84 K) with graphite, against 66 K. Those figures count as 650 °C the 2 that didn't grow below that, and the 7 that didn't decompose (1 with graphite).", "Against the tabulated enthalpies of 26 whole reactions of 12 precursors (halides, carbonyls and RuO₄), for each molecule of precursor, the mean absolute error was 1.57 eV (47% of the mean size) in rev-vdW-DF2, 1.59 (47%) in r²SCAN+rVV10, 1.94 (57%) in optB88-vdW and 1.76 (52%) in RPBE. Every one was too far uphill in every method, so the methods' spread doesn't show this error. VASP repeated three of them in all but RPBE, and was a further 0.05 to 0.36 eV uphill (2% to 13% of the error). In rev-vdW-DF2, 93 differences between them of over 0.3 eV (5.1 on average) were 15% off, and 95% had the right sign. So rev-vdW-DF2 missed our pass mark (0.5 eV and 15%). For 3 that burn two precursors' ligands, the mean absolute error was 5.53 eV (8.9% of the mean size) in rev-vdW-DF2, 4.46 (7.1%) in r²SCAN+rVV10, 5.67 (9.1%) in optB88-vdW and 4.88 (7.8%) in RPBE. So rev-vdW-DF2 missed our pass mark (the same).", "Against 15 barriers of small molecules on Ru, Rh, Ir and NiAl, derived from measurements (three are those of functionals that match molecular beams, one of them RPBE), the mean absolute error was 0.41 eV (46% of the mean size) in rev-vdW-DF2, 0.50 (55%) in r²SCAN+rVV10, 0.35 (39%) in optB88-vdW and 0.16 (18%) in RPBE. On average rev-vdW-DF2 put the 7 from the gas 0.56 eV (77%) too low, the 5 splittings on the surface 0.29 eV (31%) too low and the 3 recombinations 0.28 eV (22%) too high. In rev-vdW-DF2, 29 differences between them of over 0.2 eV (0.87 on average) were 58% off, and 86% had the right sign. So rev-vdW-DF2 missed our pass mark (0.2 eV and 25%, with differences under 50% off and 85% right in sign). RPBE met it. Trends between faces are barely tested. No measured case had a halogen, a precursor or a large ligand, or was on Mo or a silicide.", "Against 9 binding energies of H, O and small molecules on Ru, Rh and Ir, derived from measurements, the mean absolute error was 0.33 eV (29% of the mean size) in rev-vdW-DF2, 0.49 (43%) in r²SCAN+rVV10, 0.33 (29%) in optB88-vdW and 0.29 (25%) in RPBE. In rev-vdW-DF2, all of them were too strong. RPBE's error is mostly that of NH₃ and two alkanes, which it binds too weakly or not at all. In rev-vdW-DF2, 7 differences between them of over 0.2 eV (0.61 on average) were 25% off, and 100% had the right sign. So rev-vdW-DF2 missed our pass mark (0.2 eV and 25%, with differences under 50% off and 85% right in sign). Trends between faces are barely tested. No measured case had a halogen, a precursor or a large ligand, or was on Mo or a compound."], "this_network": {"fragments": 84, "steps": {"with a saddle": 133, "with no saddle on their lowest proposed path": 3, "with an estimated top": 1}, "layers": 17}, "how_steps_are_given": "Each functional's list is the reaction energy and the barrier (electronic, in eV), and log10 of the rate constant per second at 200, 300 and 400 °C. All are for the bare face, and count from reactants that lie apart, so crowding changes them. A rate is the constant times each reactant's coverage, and a landing's is for one site at its dose's pressure. The bonds and the prefactor are rev-vdW-DF2's, and the prefactor goes with the electronic barrier at 300 °C. The lists of fastest steps rank only scissions, chosen transfers and desorption, and not additions or most other reverse steps, which may be faster.", "cycle": {"simulation": "rev-vdW-DF2's at 275 °C", "outcome": "self-limited growth, with solid C favoured", "its last cycle's balance for each Ru atom, to two figures, without traces but with side reactions, which an endless supply of gas can make huge": "Ru(Me-amd)2(CO)2(g) → Ru(s) + 2 C2H4(g) + 4 HCN(g) + 2 CO(g) + 3 H2(g)", "route": "One closed route along that cycle's net flows, for one unit of Ru. Others run beside it, so its net reaction needn't be the balance. On balance this route takes up no H2.", "net": {"reaction": "Ru(Me-amd)2(CO)2(g) → Ru(s) + 2 C2H4(g) + 4 HCN(g) + 2 CO(g) + 3 H2(g)", "electronic energy, and free energy at 200, 300 and 400 °C with each gas at 1 bar, in eV": {"rev-vdW-DF2": [9.91, 1.78, 0.35, -1.08], "r²SCAN+rVV10": [10.79, 2.67, 1.23, -0.2], "optB88-vdW": [9.6, 1.48, 0.04, -1.39], "RPBE": [7.85, -0.28, -1.71, -3.15]}, "agreement": "The functionals disagree on the sign at 300 °C, where they differ by up to 2.94 eV, or 353% of its mean size.", "by_other_methods": {"about": "Enthalpy at 298 K, partly from measurement. The gases and the solid's free atoms are in each method, in Gaussians, with rev-vdW-DF2's vibrations. The atoms condense by their elements' measured enthalpies of sublimation (CRC Handbook, 2000), and a compound forms from its elements in rev-vdW-DF2. It has no spin–orbit coupling, whose lowering of a heavy atom would put deposition further downhill. No rate or simulation uses it. Against the tabulated enthalpies of 12 reductions of gaseous halides and oxides by H₂, the mean absolute error was 0.46 eV (20% of the mean size) in ωB97M-V, 0.55 (23%) in ωB97M(2) and 0.35 (15%) in CCSD(T). So ωB97M-V missed our pass mark (0.5 eV and 15%). On the 26 reactions by which the slabs' methods were checked, the mean absolute error was 0.72 eV (21% of the mean size) in ωB97M-V, 0.85 (25%) in ωB97M(2) and 0.32 (9.4%) in CCSD(T). On the 3 that burn ligands, the mean absolute error was 1.68 eV (2.7% of the mean size) in ωB97M-V, 1.68 (2.7%) in ωB97M(2) and 0.32 (2.1%) in CCSD(T) (on the 1 that gave a value). No scored case had Rh or Ir.", "enthalpy_at_25_°C_eV": {"CCSD(T)": 6.92, "ωB97M-V": 7.05, "ωB97M(2)": 7.55}}}, "doses": [{"dose": "Ru(Me-amd)2(CO)2", "sum": "Ru(Me-amd)2(CO)2(g) → Ru(s) + 4 HCN(g) + 2 CO(g) + 6 H2(g) + 2 CHC*", "steps": [{"step": "Ru(Me-amd)2(CO)2(g) → Ru(Me-amd)2(CO)2*", "rev-vdW-DF2": [-5.37, 0.0, 3.6, 3.6, 3.6], "r²SCAN+rVV10": [-6.16, 0.0, 3.6, 3.6, 3.6], "optB88-vdW": [-5.21, 0.0, 3.6, 3.6, 3.6], "RPBE": [-1.3, 0.0, 3.6, 3.5, 1.8]}, {"step": "Ru(Me-amd)2(CO)2* → Ru(Me-amd)2(CO)* + CO*", "note": "Its lowest proposed path had no saddle. Any further barrier is the height of a pose on that path over the lowest one.", "rev-vdW-DF2": [-0.94, 0.0, 13.0, 13.1, 13.1], "r²SCAN+rVV10": [-0.96, 0.0, 13.0, 13.1, 13.1], "optB88-vdW": [-0.87, 0.0, 13.0, 13.1, 13.1], "RPBE": [-1.05, 0.0, 13.0, 13.1, 13.1], "log10_prefactor": 13.1}, {"step": "Ru(Me-amd)2(CO)* → Ru(Me-amd)2* + CO*", "rev-vdW-DF2": [-0.59, 0.25, 10.6, 11.1, 11.4], "r²SCAN+rVV10": [-0.57, 0.25, 10.6, 11.1, 11.4], "optB88-vdW": [-0.44, 0.26, 10.6, 11.0, 11.4], "RPBE": [-0.38, 0.22, 10.9, 11.3, 11.6], "bonds_at_the_saddle": "Ru–C 2.80 Å", "log10_prefactor": 13.3}, {"step": "Ru(Me-amd)2* → Ru(CH3NC(CH3)NCH2)(Me-amd)* + H*", "rev-vdW-DF2": [-0.36, 0.68, 7.2, 8.2, 9.0], "r²SCAN+rVV10": [-0.44, 0.68, 7.2, 8.2, 9.0], "optB88-vdW": [-0.24, 0.75, 6.5, 7.6, 8.5], "RPBE": [-0.21, 0.77, 6.2, 7.4, 8.3], "bonds_at_the_saddle": "C–H 1.54 Å", "log10_prefactor": 14.2}, {"step": "Ru(CH3NC(CH3)NCH2)(Me-amd)* → Ru(Me-amd)* + CH3NC(CH3)NCH2*", "rev-vdW-DF2": [0.07, 1.18, 2.1, 4.3, 5.9], "r²SCAN+rVV10": [0.06, 1.28, 1.1, 3.5, 5.2], "optB88-vdW": [0.03, 1.09, 3.1, 5.1, 6.6], "RPBE": [-0.27, 0.91, 5.0, 6.8, 8.0], "bonds_at_the_saddle": "Ru–N 3.27 Å", "log10_prefactor": 14.7}, {"step": "Ru(Me-amd)* → Ru(CH3NC(CH2)NCH3)* + H*", "rev-vdW-DF2": [-0.35, 0.37, 10.3, 10.8, 11.1], "r²SCAN+rVV10": [-0.39, 0.39, 10.1, 10.6, 11.0], "optB88-vdW": [0.43, 9.7, 10.3, 10.7], "RPBE": [-0.34, 0.39, 10.2, 10.7, 11.0], "bonds_at_the_saddle": "C–H 1.45 Å", "log10_prefactor": 14.1}, {"step": "Ru(CH3NC(CH2)NCH3)* → Ru* + CH3NC(CH2)NCH3*", "rev-vdW-DF2": [-0.17, 0.76, 5.3, 6.7, 7.6], "r²SCAN+rVV10": [-0.16, 0.8, 4.8, 6.3, 7.3], "optB88-vdW": [-0.11, 0.8, 4.8, 6.3, 7.3], "RPBE": [-0.09, 0.89, 3.9, 5.5, 6.6], "bonds_at_the_saddle": "Ru–N 2.61 Å", "log10_prefactor": 13.3}, {"step": "CH3NC(CH2)NCH3* → CH3NC(CH2)NCH2* + H*", "rev-vdW-DF2": [-0.21, 0.6, 7.8, 8.7, 9.3], "r²SCAN+rVV10": [-0.27, 0.56, 8.2, 9.0, 9.6], "optB88-vdW": [-0.15, 0.7, 6.7, 7.8, 8.6], "RPBE": [-0.12, 0.73, 6.5, 7.6, 8.4], "bonds_at_the_saddle": "C–H 1.52 Å", "log10_prefactor": 14.0}, {"step": "CH3NC(CH2)NCH2* → CH3NC(CH2)NCH* + H*", "rev-vdW-DF2": [-0.29, 0.47, 9.6, 10.2, 10.7], "r²SCAN+rVV10": [-0.44, 0.42, 10.1, 10.6, 11.0], "optB88-vdW": [-0.18, 0.56, 8.6, 9.4, 10.0], "RPBE": [-0.23, 0.55, 8.6, 9.4, 10.0], "bonds_at_the_saddle": "C–H 1.66 Å", "log10_prefactor": 14.3}, {"step": "CH3NC(CH3)NCH2* → CH3NC(CH3)NCH* + H*", "rev-vdW-DF2": [-0.56, 0.24, 11.1, 11.4, 11.7], "r²SCAN+rVV10": [-0.62, 0.26, 11.0, 11.3, 11.6], "optB88-vdW": [-0.52, 0.27, 10.8, 11.2, 11.5], "RPBE": [-0.54, 0.25, 11.1, 11.4, 11.6], "bonds_at_the_saddle": "C–H 1.56 Å", "log10_prefactor": 13.6}, {"step": "CH3NC(CH2)NCH* → CH3NCCH2* + HCN*", "rev-vdW-DF2": [-0.98, 0.51, 8.6, 9.5, 10.1], "r²SCAN+rVV10": [-0.99, 0.63, 7.4, 8.5, 9.3], "optB88-vdW": [-0.99, 0.51, 8.7, 9.5, 10.2], "RPBE": [-0.98, 0.52, 8.6, 9.5, 10.1], "bonds_at_the_saddle": "N–C 1.83 Å", "log10_prefactor": 14.0}, {"step": "CH3NC(CH3)NCH* → CH3CNCH3* + HCN*", "rev-vdW-DF2": [-0.47, 0.59, 6.9, 7.9, 8.6], "r²SCAN+rVV10": [-0.55, 0.57, 7.1, 8.1, 8.7], "optB88-vdW": [-0.42, 0.65, 6.3, 7.3, 8.1], "RPBE": [-0.24, 0.83, 4.3, 5.7, 6.8], "bonds_at_the_saddle": "N–C 1.92 Å", "log10_prefactor": 13.1}, {"step": "CH3CNCH3* → CH3NCCH2* + H*", "rev-vdW-DF2": [-0.29, 0.42, 9.5, 10.1, 10.5], "r²SCAN+rVV10": [-0.4, 0.39, 9.9, 10.4, 10.8], "optB88-vdW": [-0.2, 0.51, 8.6, 9.3, 9.9], "RPBE": [-0.13, 0.53, 8.4, 9.2, 9.7], "bonds_at_the_saddle": "C–H 1.58 Å", "log10_prefactor": 13.8}, {"step": "CH3NCCH2* → CH3NCCH* + H*", "times": "2", "rev-vdW-DF2": [-0.29, 0.45, 9.8, 10.4, 10.8], "r²SCAN+rVV10": [-0.4, 0.45, 9.8, 10.4, 10.8], "optB88-vdW": [-0.14, 0.56, 8.6, 9.4, 10.0], "RPBE": [-0.2, 0.51, 9.2, 9.9, 10.4], "bonds_at_the_saddle": "C–H 1.57 Å", "log10_prefactor": 14.4}, {"step": "CH3NCCH* → CH2NCCH* + H*", "times": "2", "rev-vdW-DF2": [-0.01, 0.74, 6.0, 7.1, 8.0], "r²SCAN+rVV10": [-0.06, 0.73, 6.1, 7.2, 8.0], "optB88-vdW": [0.05, 0.8, 5.4, 6.6, 7.5], "RPBE": [0.15, 0.87, 4.6, 6.0, 7.0], "bonds_at_the_saddle": "C–H 1.53 Å", "log10_prefactor": 13.6}, {"step": "CH2NCCH* → CHCNCH* + H*", "times": "2", "rev-vdW-DF2": [0.11, 0.74, 7.0, 8.1, 8.9], "r²SCAN+rVV10": [0.0, 0.72, 7.2, 8.3, 9.1], "optB88-vdW": [0.18, 0.77, 6.6, 7.8, 8.6], "RPBE": [0.17, 0.72, 7.1, 8.2, 9.0], "bonds_at_the_saddle": "C–H 1.58 Å", "log10_prefactor": 14.6}, {"step": "CHCNCH* → CHNC* + CH*", "times": "2", "rev-vdW-DF2": [-0.91, 0.69, 6.1, 7.4, 8.2], "r²SCAN+rVV10": [-1.01, 0.7, 6.0, 7.3, 8.2], "optB88-vdW": [-0.78, 0.78, 5.2, 6.6, 7.6], "RPBE": [-0.79, 0.66, 6.4, 7.6, 8.5], "bonds_at_the_saddle": "C–C 1.84 Å", "log10_prefactor": 13.4}, {"step": "CHNC* → CN* + CH*", "times": "2", "rev-vdW-DF2": [-1.52, 0.33, 9.9, 10.5, 10.9], "r²SCAN+rVV10": [-1.68, 0.32, 10.0, 10.6, 11.0], "optB88-vdW": [-1.51, 0.32, 10.0, 10.6, 11.0], "RPBE": [-1.55, 0.3, 10.3, 10.8, 11.2], "bonds_at_the_saddle": "N–C 1.83 Å", "log10_prefactor": 13.4}, {"step": "CO* → CO(g)", "times": "2", "rev-vdW-DF2": [2.19, 2.19, -6.9, -2.9, -0.2], "r²SCAN+rVV10": [2.37, 2.37, -8.8, -4.5, -1.5], "optB88-vdW": [2.07, 2.07, -5.6, -1.8, 0.7], "RPBE": [1.63, 1.63, -0.9, 2.0, 4.0], "log10_prefactor": 16.3}, {"step": "CH* → C* + H*", "times": "2", "rev-vdW-DF2": [-0.12, 0.9, 5.1, 6.6, 7.6], "r²SCAN+rVV10": [-0.23, 0.88, 5.3, 6.8, 7.8], "optB88-vdW": [-0.03, 1.01, 4.0, 5.7, 6.8], "RPBE": [-0.03, 0.97, 4.4, 6.0, 7.1], "bonds_at_the_saddle": "C–H 1.47 Å", "log10_prefactor": 14.5}, {"step": "CN* + H* → HCN*", "times": "2", "rev-vdW-DF2": [0.34, 0.84, 4.1, 5.6, 6.8], "r²SCAN+rVV10": [0.49, 0.92, 3.2, 5.0, 6.2], "optB88-vdW": [0.28, 0.84, 4.1, 5.7, 6.8], "RPBE": [0.34, 0.85, 4.0, 5.6, 6.7], "bonds_at_the_saddle": "C–H 1.44 Å", "log10_prefactor": 13.0}, {"step": "HCN* → HCN(g)", "times": "4", "rev-vdW-DF2": [2.44, 2.44, -8.7, -4.2, -1.1], "r²SCAN+rVV10": [2.66, 2.66, -11.1, -6.2, -2.8], "optB88-vdW": [2.3, 2.3, -7.2, -3.0, 0.0], "RPBE": [1.6, 1.6, 0.3, 3.2, 5.2], "log10_prefactor": 17.2}, {"step": "CH* + C* → CHC*", "times": "2", "rev-vdW-DF2": [1.05, 1.58, -3.8, -0.8, 1.3], "r²SCAN+rVV10": [1.2, 1.72, -5.2, -2.0, 0.2], "optB88-vdW": [0.97, 1.55, -3.5, -0.6, 1.4], "RPBE": [0.96, 1.52, -3.1, -0.3, 1.7], "bonds_at_the_saddle": "C–C 1.92 Å", "log10_prefactor": 13.1}, {"step": "2 H* → H2*, with no saddle by assumption", "times": "6", "note": "Many starts of H2* fell apart as they relaxed on the learned potential PET-MAD, so the simulation lets it split and rejoin with no saddle, beside any path that has one. DFT didn't test that.", "reaction_energy_eV": {"rev-vdW-DF2": 0.81, "r²SCAN+rVV10": 0.92, "optB88-vdW": 0.74, "RPBE": 0.74}}, {"step": "H2* → H2(g)", "times": "6", "rev-vdW-DF2": [0.53, 0.53, 9.0, 9.9, 10.5], "r²SCAN+rVV10": [0.68, 0.68, 7.4, 8.6, 9.4], "optB88-vdW": [0.47, 0.47, 9.6, 10.4, 10.9], "RPBE": [0.32, 0.32, 11.3, 11.8, 12.1], "log10_prefactor": 14.6}, {"step": "Ru* → Ru(s)", "reaction_energy_eV": {"rev-vdW-DF2": -0.82, "r²SCAN+rVV10": -0.86, "optB88-vdW": -0.75, "RPBE": -0.7}}]}, {"dose": "H2", "sum": "3 H2(g) + 2 CHC* → 2 C2H4(g)", "steps": [{"step": "H2(g) → H2*", "times": "3", "rev-vdW-DF2": [-0.53, 0.0, 5.8, 5.7, 5.7], "r²SCAN+rVV10": [-0.68, 0.0, 5.8, 5.7, 5.7], "optB88-vdW": [-0.47, 0.0, 5.8, 5.7, 5.7], "RPBE": [-0.32, 0.0, 5.8, 5.7, 5.7]}, {"step": "H2* → 2 H*, with no saddle by assumption", "times": "3", "note": "Many starts of H2* fell apart as they relaxed on the learned potential PET-MAD, so the simulation lets it split and rejoin with no saddle, beside any path that has one. DFT didn't test that.", "reaction_energy_eV": {"rev-vdW-DF2": -0.81, "r²SCAN+rVV10": -0.92, "optB88-vdW": -0.74, "RPBE": -0.74}}, {"step": "CHC* + H* → C2H2*", "times": "2", "rev-vdW-DF2": [0.27, 0.83, 4.2, 5.8, 6.9], "r²SCAN+rVV10": [0.35, 0.93, 3.2, 5.0, 6.2], "optB88-vdW": [0.2, 0.78, 4.8, 6.3, 7.3], "RPBE": [0.2, 0.81, 4.5, 6.0, 7.1], "bonds_at_the_saddle": "C–H 1.49 Å", "log10_prefactor": 13.1}, {"step": "C2H2* + H* → CH2CH*", "times": "2", "rev-vdW-DF2": [0.68, 0.76, 4.7, 6.3, 7.3], "r²SCAN+rVV10": [0.77, 0.88, 3.6, 5.3, 6.4], "optB88-vdW": [0.56, 0.67, 5.8, 7.1, 8.0], "RPBE": [0.54, 0.74, 5.1, 6.5, 7.5], "bonds_at_the_saddle": "C–H 1.52 Å", "log10_prefactor": 13.0}, {"step": "CH2CH* + H* → C2H4*", "times": "2", "rev-vdW-DF2": [0.28, 0.62, 6.2, 7.4, 8.2], "r²SCAN+rVV10": [0.34, 0.69, 5.6, 6.8, 7.7], "optB88-vdW": [0.21, 0.62, 6.3, 7.4, 8.2], "RPBE": [0.24, 0.66, 5.9, 7.1, 8.0], "bonds_at_the_saddle": "C–H 1.53 Å", "log10_prefactor": 12.9}, {"step": "C2H4* → C2H4(g)", "times": "2", "rev-vdW-DF2": [1.64, 1.64, -0.6, 2.4, 4.5], "r²SCAN+rVV10": [1.9, 1.9, -3.4, 0.1, 2.6], "optB88-vdW": [1.51, 1.51, 0.8, 3.6, 5.5], "RPBE": [0.77, 0.77, 8.6, 10.1, 11.0], "log10_prefactor": 16.9}]}]}, "competing_reactions": {"fastest_steps_of_each_reactant_and_ligand": {"Ru(Me-amd)2(CO)2*": [{"step": "Ru(Me-amd)2(CO)2* → Ru(Me-amd)2(CO)* + CO*", "values": "as above"}, {"step": "Ru(Me-amd)2(CO)2* → Ru(CH3NC(CH2)NCH3)(Me-amd)(CO)2* + H*", "rev-vdW-DF2": [-0.53, 11.3, 11.6, 11.9], "r²SCAN+rVV10": [-0.73, 0.27, 11.7, 12.0, 12.2], "optB88-vdW": [-0.32, 0.41, 10.2, 10.7, 11.1], "RPBE": [-0.1, 0.39, 10.4, 10.9, 11.3], "bonds_at_the_saddle": "C–H 1.40 Å", "log10_prefactor": 14.4}, {"step": "Ru(Me-amd)2(CO)2* → Ru(Me-amd)(CO)2* + Me-amd*", "rev-vdW-DF2": [-1.23, 0.22, 11.0, 11.4, 11.7], "r²SCAN+rVV10": [-1.27, 0.21, 11.2, 11.5, 11.8], "optB88-vdW": [-1.12, 0.23, 11.0, 11.4, 11.7], "RPBE": [-1.43, 0.18, 11.5, 11.8, 12.0], "bonds_at_the_saddle": "Ru–N 2.71 Å", "log10_prefactor": 13.4}, {"step": "Ru(Me-amd)2(CO)2* → Ru(Me-amd)2(CO)2(g)", "rev-vdW-DF2": [5.37, 5.37, -32.7, -22.6, -15.6], "r²SCAN+rVV10": [6.16, 6.16, -41.1, -29.6, -21.5], "optB88-vdW": [5.21, 5.21, -31.0, -21.2, -14.4], "RPBE": [1.3, 1.3, 10.7, 13.1, 13.1], "log10_prefactor": 24.6}], "H2*": [{"step": "H2* → 2 H*", "rev-vdW-DF2": [-0.81, 0.03, 13.0, 13.1, 13.1], "r²SCAN+rVV10": [-0.92, 0.02, 13.0, 13.1, 13.1], "optB88-vdW": [-0.74, 0.05, 12.9, 12.9, 12.9], "RPBE": [-0.74, 0.04, 13.0, 13.0, 13.0], "bonds_at_the_saddle": "H–H 1.07 Å", "log10_prefactor": 13.3}, {"step": "H2* → H2(g)", "values": "as above"}], "Me-amd*": [{"step": "Me-amd* → CH3NC(CH2)NCH3* + H*", "rev-vdW-DF2": [-0.18, 0.63, 7.6, 8.5, 9.1], "r²SCAN+rVV10": [-0.24, 0.64, 7.5, 8.4, 9.1], "optB88-vdW": [-0.06, 0.76, 6.3, 7.4, 8.2], "RPBE": [0.03, 0.82, 5.6, 6.9, 7.8], "bonds_at_the_saddle": "C–H 1.42 Å", "log10_prefactor": 14.1}, {"step": "Me-amd* → CH3NC(CH3)NCH2* + H*", "rev-vdW-DF2": [-0.33, 0.66, 7.1, 8.1, 8.8], "r²SCAN+rVV10": [-0.37, 0.66, 7.1, 8.1, 8.8], "optB88-vdW": [-0.25, 0.76, 6.0, 7.2, 8.1], "RPBE": [-0.38, 0.79, 5.7, 6.9, 7.8], "bonds_at_the_saddle": "C–H 1.46 Å", "log10_prefactor": 13.9}], "CO*": [{"step": "CO* → C* + O*", "rev-vdW-DF2": [-0.78, 1.51, -3.3, -0.5, 1.4], "r²SCAN+rVV10": [-0.95, 1.5, -3.2, -0.5, 1.4], "optB88-vdW": [-0.69, 1.59, -4.1, -1.3, 0.8], "RPBE": [-0.52, 1.73, -5.6, -2.5, -0.3], "bonds_at_the_saddle": "C–O 1.76 Å", "log10_prefactor": 12.7}, {"step": "CO* → CO(g)", "values": "as above"}]}, "the_precursor_alone": {"about": "One dose and purge of the precursor on the clean face at 400 °C, in rev-vdW-DF2's simulation.", "gases_given_off_less_taken_up_per_nm2": {"H2(g)": 23, "HCN(g)": 13, "CO(g)": 6.7, "Ru(Me-amd)2(CO)2(g)": -3.3}, "left_on_each_nm2": {"C2*": 6.0, "C*": 1.3, "CHC*": 0.058}, "one_of_its_routes": "Ru(Me-amd)2(CO)2(g) → Ru(s) + 4 HCN(g) + 2 CO(g) + 7 H2(g) + 2 C2*", "steps": [{"step": "Ru(Me-amd)2(CO)2(g) → Ru(Me-amd)2(CO)2*", "values": "as above"}, {"step": "Ru(Me-amd)2(CO)2* → Ru(Me-amd)2(CO)* + CO*", "values": "as above"}, {"step": "Ru(Me-amd)2(CO)* → Ru(Me-amd)2* + CO*", "values": "as above"}, {"step": "Ru(Me-amd)2* → Ru(CH3NC(CH3)NCH2)(Me-amd)* + H*", "values": "as above"}, {"step": "Ru(CH3NC(CH3)NCH2)(Me-amd)* → Ru(Me-amd)* + CH3NC(CH3)NCH2*", "values": "as above"}, {"step": "Ru(Me-amd)* → Ru(CH3NC(CH2)NCH3)* + H*", "values": "as above"}, {"step": "Ru(CH3NC(CH2)NCH3)* → Ru* + CH3NC(CH2)NCH3*", "values": "as above"}, {"step": "CH3NC(CH2)NCH3* → CH3NC(CH2)NCH2* + H*", "values": "as above"}, {"step": "CH3NC(CH2)NCH2* → CH3NC(CH2)NCH* + H*", "values": "as above"}, {"step": "CH3NC(CH3)NCH2* → CH3NC(CH3)NCH* + H*", "values": "as above"}, {"step": "CH3NC(CH2)NCH* → CH3NCCH2* + HCN*", "values": "as above"}, {"step": "CH3NC(CH3)NCH* → CH3CNCH3* + HCN*", "values": "as above"}, {"step": "CH3CNCH3* → CH3NCCH2* + H*", "values": "as above"}, {"step": "CH3NCCH2* → CH3NCCH* + H*", "times": "2", "values": "as above"}, {"step": "CH3NCCH* → CH2NCCH* + H*", "times": "2", "values": "as above"}, {"step": "CH2NCCH* → CHCNCH* + H*", "times": "2", "values": "as above"}, {"step": "CHCNCH* → CHNC* + CH*", "times": "2", "values": "as above"}, {"step": "CHNC* → CN* + CH*", "times": "2", "values": "as above"}, {"step": "CO* → CO(g)", "times": "2", "values": "as above"}, {"step": "CH* → C* + H*", "times": "2", "values": "as above"}, {"step": "CH* + C* → CHC*", "times": "2", "values": "as above"}, {"step": "CHC* → C2* + H*", "times": "2", "rev-vdW-DF2": [0.4, 1.44, -0.4, 2.0, 3.7], "r²SCAN+rVV10": [1.44, -0.4, 2.0, 3.7], "optB88-vdW": [0.47, 1.51, -1.2, 1.3, 3.1], "RPBE": [0.49, 1.49, -1.0, 1.5, 3.3], "bonds_at_the_saddle": "C–H 1.46 Å", "log10_prefactor": 14.6}, {"step": "CN* + H* → HCN*", "times": "2", "values": "as above"}, {"step": "HCN* → HCN(g)", "times": "4", "values": "as above"}, {"step": "2 H* → H2*, with no saddle by assumption", "times": "7", "values": "as above"}, {"step": "H2* → H2(g)", "times": "7", "values": "as above"}, {"step": "Ru* → Ru(s)", "values": "as above"}]}, "by_thermodynamics": {"about": "Each reactant's most favourable overall reaction by itself or with the film, whatever its rate, among the calculated solids and this network's gases, by rev-vdW-DF2's free energy at 300 °C.", "Ru(Me-amd)2(CO)2": {"reaction": "Ru(Me-amd)2(CO)2(g) → Ru(s) + 9/2 C(s) + CO2(g) + 2 N2(g) + 9/2 CH4(g)", "electronic energy, and free energy at 200, 300 and 400 °C with each gas at 1 bar, in eV": {"rev-vdW-DF2": [-3.36, -7.7, -8.5, -9.28], "r²SCAN+rVV10": [-3.4, -7.74, -8.54, -9.33], "optB88-vdW": [-3.38, -7.72, -8.52, -9.3], "RPBE": [-4.24, -8.58, -9.38, -10.17]}, "agreement": "The functionals agree on the sign at 300 °C, where they differ by up to 0.88 eV, or 10% of its mean size."}, "H2": "none"}, "decomposition_in_the_gas": {"method": "Single points in Gaussian bases in our DFT code, on PBE0-D3(BJ) structures, for the single steps that a search with the learned potential OrbMol-v2 found likeliest. Saddles have transition-state theory's rates, and bonds that break without one a ceiling, from rejoining at every collision. The rates are for 10 Pa of the vapour in 100 Pa of N2, and are forward ones alone, so less is lost where the products rejoin. Surfaces, chains and routes of several steps aren't counted, and can be far faster. Against 5 measured rates of silanes' and aluminium alkyls' eliminations at high pressure, the rates were off by a mean factor of 18.1 in ωB97M-V, 19.8 in PBE0-D3(BJ) and 86.0 in r²SCAN-D4. As free-energy barriers, in ωB97M-V, 8 differences between them of over 0.2 eV (0.68 on average) were 29% off, and 100% had the right sign. So ωB97M-V missed our pass mark (tenfold, with differences under 50% off and 85% right in sign). No transition metal's rate was checked, nor the slowing at low pressure. These rates aren't in the simulation.", "Ru(Me-amd)2(CO)2": {"fastest_at_400_°C": "Ru(Me-amd)2(CO)2 → Ru(Me-amd)2(CO) + CO", "log10 of a ceiling on the calculated channels' forward rate per second at 200, 300 and 400 °C": {"ωB97M-V": [0.5, 3.6, 5.7], "PBE0-D3(BJ)": [-1.7, 1.6, 4.0], "r²SCAN-D4": [-1.7, 2.1, 3.8], "ωB97M(2)": [-1.5, 2.0, 4.4], "CCSD(T)": [-0.5, 2.7, 5.0]}}, "H2": {"fastest_at_400_°C": "H2 → 2 H", "log10 of a ceiling on the calculated channels' forward rate per second at 200, 300 and 400 °C": {"ωB97M-V": [-39.8, -31.6, -25.8], "PBE0-D3(BJ)": [-38.0, -30.1, -24.5], "r²SCAN-D4": [-39.4, -31.3, -25.6], "ωB97M(2)": [-39.8, -31.6, -25.8], "CCSD(T)": [-40.2, -31.9, -26.1]}}}}, "simulated_growth": {"about": "Simulated every 25 °C. Growth is the metal's atoms a nm² in the last cycle, and counts from 0.15. It's unlimited, as in chemical vapour deposition, if it's over 30 or if a dose of the precursor by itself still deposits over a quarter as much after 200 to 1,900 s of it, on the shared steps, which lack any traps or routes that this cycle's add. That deposit may then still be changing, by tenfold or more. What one reactant deposits otherwise is named at about that share, and etching is a net loss of the metal. Such rates assume an endless supply of gas. Self-limited growth needn't be saturated, since the cycle may clear the residues that stop a reactant by itself. A window is where growth is self-limited, the metal's share of the deposit is within 9 at.% of the film's, the precursor doesn't go on depositing with its residues, and no foreign solid is named. One is named only if it's favoured at the end of every dose (in unlimited growth, of the precursor's), among the elements and the incomplete set of compounds, nearly all binary, that were calculated. The face also has to hold over one atom a nm² of each of its foreign elements, even if only in whole ligands, so a solid may be favoured within a window too. Of several, the one that gains most for each of its atoms is named, though another may be more stable. All four functionals put every checked deposition from a halide, a carbonyl or RuO4 too far uphill, by about half of its enthalpy's mean size, so a lack of growth, or etching, may be false even where they agree.", "doubt": "As the precursor lands, a ligand already lets go of much of its hold on the metal, so its binding includes that, and its first barriers aren't those of the whole molecule. Whether a search finds such a form is partly chance, and can make similar precursors' binding differ by over 2 eV. The precursor's carbon has no sink in the model's main runs, so any that stays shuts the face, and limits the growth by assumption. A lack of deposition by the precursor alone, or a window's upper end, is therefore no sign that it's stable. In the other limit, if its carbon can also become graphite with no barrier, which may be too easy, the precursor alone first goes on depositing at 125 °C in rev-vdW-DF2. Only bare C atoms and chains become graphite, so any other fragments can jam the face, and delay that by over 100 K.", "rev-vdW-DF2": {"outcomes": {"50 to 125 °C": "no growth of Ru, with solid C favoured", "150 to 650 °C": "self-limited growth, with solid C favoured"}, "°C": [100, 150, 200, 250, 300, 350, 400], "Ru in a cycle": [0.0052, 0.18, 1.1, 1.4, 1.6, 1.7, 1.8], "Ru from the precursor alone, with no sink for its carbon": [0.015, 0, 0, 0, 0, 0, 0], "Ru from the precursor alone, if its residues can form solids, and its carbon graphite, with no barrier": [0.049, 1.7, 23, 120, 560, 2300, 7700], "C left in broken ligands by its first dose": [8.9, 9.7, 14, 15, 15, 14, 13], "at_125_°C_where_the_cycles_give_no_growth": {"left_on_each_nm2": {"CHC*": 4.8, "H*": 4.0, "CH*": 3.5}, "most_limiting_step": "CH2CH* + H* → C2H4*, in the dose and purge of H2. Its barrier on the bare face is 0.62 eV. Made ten times faster both ways, it raises the growth a few cycles later from 0.043 to 0.15, the most of 24 tried that pile up no residue. Over the last 20 of 200 more cycles the mean growth is 0.15 with that haste, and 0.043 without."}}, "r²SCAN+rVV10": {"outcomes": {"50 °C": "no growth of Ru", "75 to 150 °C": "no growth of Ru, with solid C favoured", "175 to 650 °C": "self-limited growth, with solid C favoured"}, "°C": [100, 150, 200, 250, 300, 350, 400], "Ru in a cycle": [0.037, 0.069, 0.52, 1.3, 1.6, 1.8, 1.9], "Ru from the precursor alone, with no sink for its carbon": [0, 0.011, 0, 0, 0, 0, 0], "Ru from the precursor alone, if its residues can form solids, and its carbon graphite, with no barrier": [0, 0.053, 2.1, 27, 94, 240, 2000], "still_changing_in_the_last_cycle": "50 °C", "C left in broken ligands by its first dose": [8.9, 8.8, 11, 14, 15, 15, 14], "at_150_°C_where_the_cycles_give_no_growth": {"left_on_each_nm2": {"H*": 6.1, "CH*": 4.5, "CHC*": 3.8, "NH*": 0.2}, "most_limiting_step": "CH2CH* + H* → C2H4*, in the dose and purge of H2. Its barrier on the bare face is 0.69 eV. Made ten times faster both ways, it raises the growth a few cycles later from 0.069 to 0.14, the most of 24 tried that pile up no residue. Over the last 20 of 200 more cycles the mean growth is 0.14 with that haste, and 0.069 without."}}, "optB88-vdW": {"outcomes": {"50 to 150 °C": "no growth of Ru, with solid C favoured", "175 to 650 °C": "self-limited growth, with solid C favoured"}, "°C": [100, 150, 200, 250, 300, 350, 400], "Ru in a cycle": [0, 0.063, 0.78, 1.4, 1.8, 2.0, 2.2], "Ru from the precursor alone, with no sink for its carbon": [0.012, 0, 0, 0, 0, 0, 0], "Ru from the precursor alone, if its residues can form solids, and its carbon graphite, with no barrier": [0.063, 2.7, 32, 400, 3200, 17000, 55000], "C left in broken ligands by its first dose": [9.2, 11, 15, 15, 15, 14, 14], "at_150_°C_where_the_cycles_give_no_growth": {"left_on_each_nm2": {"CHC*": 6.0, "CH*": 1.9, "H*": 0.32, "C*": 0.052}, "most_limiting_step": "CH2CH* + H* → C2H4*, in the dose and purge of H2. Its barrier on the bare face is 0.62 eV. Made ten times faster both ways, it raises the growth a few cycles later from 0.063 to 0.33, the most of 28 tried that pile up no residue. Over the last 20 of 200 more cycles the mean growth is 0.33 with that haste, and 0.063 without."}}, "RPBE": {"outcomes": {"50 to 650 °C": "no growth of Ru"}, "°C": [100, 150, 200, 250, 300, 350, 400], "Ru in a cycle": [0, 0, 0, 0, 0, 0, 0], "Ru from the precursor alone, with no sink for its carbon": [0, 0.0063, 0, 0, 0, 0, 0], "Ru from the precursor alone, if its residues can form solids, and its carbon graphite, with no barrier": [0, 0.0067, 0, 0, 0, 0, 0], "C left in broken ligands by its first dose": [4.0, 4.0, 4.7, 4.1, 3.3, 2.6, 1.8], "at_400_°C_where_the_cycles_give_no_growth": {"left_on_each_nm2": {"C*": 2.7, "N*": 0.051}, "most_limiting_step": "The face is still slowly filling with C, of which the doses remove less than they bring."}}, "rev-vdW-DF2, if every adsorbate crowds every other": {"50 to 200 °C": "no growth of Ru, with solid C favoured", "225 to 650 °C": "self-limited growth, with solid C favoured"}}, "one_simulated_cycle": {"about": "Cycle 11 of rev-vdW-DF2's simulation at 275 °C, on each nm². Only the largest amounts are given.", "doses": [{"dose": "Ru(Me-amd)2(CO)2", "gases_given_off_less_taken_up": {"H2(g)": 9.0, "HCN(g)": 6.0, "CO(g)": 3.0, "Ru(Me-amd)2(CO)2(g)": -1.5}, "left_after_its_purge": {"CHC*": 4.3, "C2*": 2.9, "C*": 0.3, "CH*": 0.12}}, {"dose": "H2", "gases_given_off_less_taken_up": {"H2(g)": -4.6, "C2H4(g)": 3.0, "CH4(g)": 0.053}, "left_after_its_purge": {"C*": 3.6, "CHC*": 1.4, "C2*": 1.2, "CH*": 0.17}}]}, "simulated_window_up_to_400_°C": {"rev-vdW-DF2": "none", "r²SCAN+rVV10": "none", "optB88-vdW": "none", "RPBE": "none", "agreement": "No functional has one.", "rev-vdW-DF2, if every adsorbate crowds every other": "none", "self-limited growth, without the window's other conditions": {"rev-vdW-DF2": "150 to 400 °C", "r²SCAN+rVV10": "175 to 400 °C", "optB88-vdW": "175 to 400 °C", "RPBE": "none"}}}